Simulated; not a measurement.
{"formula": "InPO4", "space_group": "Cmcm", "property": "Seebeck coefficient against doping and temperature", "of": {"carriers": "electrons"}, "method": {"name": "Boltzmann equation at a constant relaxation time, on r²SCAN's bands with spin–orbit coupling", "program": "The DFT code and BoltzTraP2 26.3.1"}, "notes": ["BoltzTraP2 interpolated the bands from 135 k-points that symmetry leaves distinct, and misses further points near the edges by about 1 meV.", "Each mass is that of one parabolic band with as many electrons and the same conductivity or Seebeck coefficient.", "The values without an axis are for grains of all orientations side by side.", "While one sign of carrier conducts, the coefficient depends on how the relaxation time changes with energy, and not on its length. The second set of values has scattering in proportion to the density of states, which in doped crystals missed measurements by more, nearly always falling short, and sometimes had the wrong sign.", "The highest power factor is sought among the dopings of 10¹⁷ to 10²¹ per cm³ that give the coefficient the carriers' own sign, and leave the Fermi level within 0.5 eV of the gap.", "Doping only moves the Fermi level in the static crystal's bands, which is crude at 10²¹ per cm³. Phonon drag and polarons are left out, and whether the crystal can be so doped or so heated isn't calculated.", "The remaining notes are on the crystal's structure and ground state.", "The gap in r²SCAN is typically 20 to 30% too narrow, by our tests."], "caution": "Some of these results are doubtful; see the notes after them.", "values": {"net_doping_per_cm3": [1e+18, 1e+19, 1e+20, 1e+21], "seebeck_coefficient_microvolt_per_K": {"300 K": [-370, -183, -54, null], "600 K": [-460, -266, -102, null], "900 K": [-514, -318, -140, null]}, "seebeck_coefficient_with_scattering_by_density_of_states_microvolt_per_K": {"300 K": [-322, -143, -33, null], "600 K": [-412, -220, -68, null], "900 K": [-464, -269, -99, null]}, "seebeck_coefficient_by_axis_microvolt_per_K": {"a": {"300 K": [-370, -183, -54, null], "600 K": [-460, -266, -101, null], "900 K": [-513, -317, -139, null]}, "b": {"300 K": [-371, -183, -54, null], "600 K": [-460, -266, -101, null], "900 K": [-514, -318, -140, null]}, "c": {"300 K": [-371, -183, -54, null], "600 K": [-461, -267, -102, null], "900 K": [-515, -319, -141, null]}}, "conductivity_over_relaxation_time_1e18_per_ohm_m_s": {"300 K": [0.072, 0.72, 6.8, null], "600 K": [0.07, 0.7, 6.7, null], "900 K": [0.068, 0.68, 6.6, null]}, "conductivity_over_relaxation_time_by_axis_1e18_per_ohm_m_s": {"a": {"300 K": [0.071, 0.7, 6.7, null], "600 K": [0.069, 0.69, 6.6, null], "900 K": [0.067, 0.67, 6.4, null]}, "b": {"300 K": [0.072, 0.72, 6.8, null], "600 K": [0.07, 0.7, 6.7, null], "900 K": [0.068, 0.68, 6.6, null]}, "c": {"300 K": [0.073, 0.73, 6.9, null], "600 K": [0.072, 0.71, 6.9, null], "900 K": [0.07, 0.7, 6.8, null]}}, "fermi_level_above_the_conduction_band_bottom_eV": {"300 K": [-0.04, 0.03, 0.19, null], "600 K": [-0.15, -0.02, 0.18, null], "900 K": [-0.27, -0.08, 0.16, null]}, "conductivity_mass_in_electron_masses": {"300 K": [0.39, 0.39, 0.41, null], "600 K": [0.4, 0.4, 0.42, null], "900 K": [0.41, 0.41, 0.43, null]}, "seebeck_mass_in_electron_masses": {"300 K": [0.38, 0.38, 0.39, null], "600 K": [0.39, 0.39, 0.39, null], "900 K": [0.39, 0.39, 0.4, null]}, "highest_power_factor_over_relaxation_time_1e10_W_per_m_K2_s": {"300 K": 2.6, "600 K": 7.1, "900 K": 13}, "doping_at_that_power_factor_per_cm3": {"300 K": 2e+19, "600 K": 6e+19, "900 K": 1e+20}, "seebeck_coefficient_at_that_power_factor_microvolt_per_K": {"300 K": -130, "600 K": -131, "900 K": -135}, "gap_of_these_bands_eV": 3.31}, "structure": {"cell": {"a": 5.334, "b": 8.029, "c": 6.813}, "sites": [["In", "4a", 0, 0, 0], ["P", "4c", 0, 0.3528, 0.25], ["O", "8f", 0, 0.2537, 0.0609], ["O", "8g", 0.239, 0.4666, 0.25]], "relaxed_in": "r²SCAN", "starting_structure": "a measured one from the Crystallography Open Database"}, "ground_state": {"method": "r²SCAN", "program": "dft", "energy_above_hull_meV_per_atom": 0, "magnetic_order": "none"}, "notes_on_the_results": {"notes": ["The bands have a gap of 3.31 eV, against a gap of 3.31 eV without spin–orbit coupling.", "Within 0.3 eV of their bottom, the conduction bands have minima at Γ (one valley).", "A null Seebeck coefficient at one doping is where the Fermi level would lie over 0.5 eV beyond the gap, which wasn't calculated."], "on_the_method": {"known_error": "In our only tests with gaps over 1 eV in r²SCAN, on three oxides and TiCoSb, whose gaps reach 2.2 eV, it fell short of all 14 measured coefficients, typically by a third."}}, "run_times": {"this_property": ["r²SCAN+SOC single point with band energies, 3 runs (12 atoms, 60 k-points): from 8 s (bands at 25 k-points) to 19 s (bands at 90 k-points) on 16 vCPUs (AMD EPYC), summing to 39 s.", "BoltzTraP2, band interpolation and Boltzmann transport (12 atoms, 7 bands, 135 irreducible k-points): 5 s on 4 vCPUs (AMD EPYC).", "BoltzTraP2, band interpolation and search for valleys (12 atoms, 7 bands, 135 irreducible k-points): 2 s on 4 vCPUs (Intel Xeon).", "Together these used 11 vCPU-minutes."]}}